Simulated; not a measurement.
{"formula": "Ti3Nb2In2", "space_group": "C2/m", "property": "relaxed structure and formation energy", "method": {"name": "r²SCAN", "program": "dft", "known_error": "On alloys and other crystals with few anions or none in our tests, it missed measured formation enthalpies by 0.05 eV per atom and volumes by 1.5% on average. Its competing phases and elements may have used any of our builds. Put on one zero, their energies agreed within 0.13 meV per atom in nine of ten, but about one magnetic run in fifty ended in another state."}, "notes": ["A learned potential took the relaxation's first steps, and DFT finished it. No distortion of lower symmetry was looked for, except any that an order of spins or orbitals brings, so the crystal may be unstable against one.", "The hull is built from a list of measured and predicted phases of these elements, in the same method. Most of those were relaxed by a learned potential and then loosely by DFT, which in a few left the potential's cell as it was.", "In our tests the cohesive energies of 22 transition metals missed by 0.4 eV per atom on average, and a compound carries its elements' errors in proportion.", "The states at the Fermi level are averaged over about 0.1 eV.", "A label such as Ti1 counts that element's sites, in the structure's order.", "The formation energy is relative to ω-Ti (lower in r²SCAN than its usual form), bcc Nb and tetragonal In.", "Our list of phases has no other structure of this formula, so none was compared.", "r²SCAN can give a metal moments that are too large, or that the real one lacks, and can choose the wrong order."], "values": {"formation_energy_eV_per_atom": -0.145, "energy_above_hull_meV_per_atom": 51, "cohesive_energy_eV_per_atom": 4.68, "band_gap_eV": 0.0, "states_at_fermi_level_per_eV_per_atom": 0.59, "unenhanced_sommerfeld_coefficient_mJ_per_K2_per_mol_of_atoms": 1.39, "density_g_per_cm3": 7.16, "volume_Å3_per_atom": 18.52, "magnetic_order": "ferromagnetic", "kind_of_order_is_decided_in_this_method": true, "net_moment_μB_per_formula_unit": 0.55, "dimensions_of_bonding": 3, "is_polar": false, "nearest_neighbours_Å": {"Nb–Nb": 2.84, "Ti–Nb": 2.84, "Ti–Ti": 2.84, "Ti–In": 2.89}, "neighbours": {"Ti1": "6 Nb (4 at 2.87 and 2 at 3.21 Å), 4 In at 2.89 Å and 2 Ti at 3.16 Å", "Ti2": "4 Ti (2 at 2.84, 1 at 3.16 and 1 at 3.40 Å), 3 Nb (2 at 2.84 and 1 at 3.27 Å) and 5 In (2 at 2.95, 2 at 2.97 and 1 at 3.07 Å)", "Nb": "2 Nb at 2.84 Å, 6 Ti at 2.84 to 3.27 Å and 4 In (2 at 2.95, 1 at 3.12 and 1 at 3.19 Å)", "In": "7 Ti at 2.89 to 3.07 Å, 4 Nb (2 at 2.95, 1 at 3.12 and 1 at 3.19 Å) and 1 In at 3.19 Å"}, "lowest_mixture_of_other_formulas": [{"formula": "Ti3NbIn2", "space_group": "Cmmm", "share_of_atoms": 0.857, "formation_energy_eV_per_atom": -0.23, "structure_is_from": "Alexandria"}, {"formula": "Nb", "share_of_atoms": 0.143}], "energy_above_that_mixture_meV_per_atom": 51}, "structure": {"cell": {"a": 10.157, "b": 3.645, "c": 7.064, "beta": 97.47}, "sites": [["Ti", "2a", 0, 0, 0], ["Ti", "4i", 0.151, 0, 0.4204], ["Nb", "4i", 0.2899, 0, 0.8645], ["In", "4i", 0.4268, 0, 0.2857]], "relaxed_in": "r²SCAN", "before_relaxation": {"source": "a calculated one from the Alexandria database", "space_group": "C2/m", "cell": {"a": 10.228, "b": 3.621, "c": 7.096, "beta": 97.25}, "sites": [["Ti", "2a", 0, 0, 0], ["Ti", "4i", 0.1505, 0, 0.4173], ["Nb", "4i", 0.2912, 0, 0.866], ["In", "4i", 0.426, 0, 0.2868]]}}, "run_times": {"relaxation_and_ground_state": ["The learned potential PET-MAD, first guess at the structure, which DFT may not use (7 atoms): 16 s on 4 vCPUs (Intel Xeon).", "r²SCAN single point, 2 runs (7 atoms): 13 s (384 k-points, light settings) and 14 s (72 k-points, spin-polarised) on 4 vCPUs (AMD EPYC).", "r²SCAN single point, 18 runs (spin-polarised): from 7 s (7 atoms, 400 k-points, light settings) to 2.2 min (28 atoms, 240 k-points) on 16 vCPUs, summing to 8.1 min.", "r²SCAN relaxation, 4 runs (spin-polarised): from 20 s (7 atoms, 300 k-points, 6 steps) to 75 s (28 atoms, 80 k-points, 5 steps) on 16 vCPUs (AMD EPYC), summing to 3.0 min.", "r²SCAN single point with band energies (7 atoms, 960 k-points, bands at 465 k-points, spin-polarised): 27 s on 16 vCPUs (AMD EPYC).", "Together these used 3.1 vCPU-hours."]}}